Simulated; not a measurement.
{"formula": "BaMgF4", "space_group": "Cmc2_1", "property": "spontaneous polarisation and its reversal", "method": {"name": "r²SCAN, by the Berry phase along a path from a relaxed non-polar structure, at 0 K", "program": "The DFT code, with our own scripts for that structure, the path, the branch and the barrier", "known_error": "In our tests on 22 ferroelectric phases, the polarisation at 0 K was typically 28% from the one measured at finite temperature and usually too high, by half or more in all five with barriers under 5 meV per atom. At worst it was 6.6 times the measured one in SrBi₂Ta₂O₉ and 3.5 times in Sn₂P₂S₆, or 1.9 and 2.3 times other published values, which we took up only after seeing those misses. No measurement tests the barrier or the field."}, "notes": ["The polarisation is the change from the reference, a non-polar structure halfway to the reversed crystal, on the one branch that the Berry phase follows over 6 points of a path from there to the crystal, which are interpolated and not relaxed. It is the charge that this route carries, and one that moves other atoms, or turns whole molecules, can give another size or the opposite sign.", "The reference was relaxed with its symmetry held, and is given with its own axes, origin and order of sites.", "The reference is the top of the path. Another route could be easier.", "The ideal field comes from the path's steepest slope of the energy against the polarisation, with the whole crystal turning over at once. Real crystals switch at far lower fields, by moving the walls between domains, if they don't break down first.", "The remaining notes are on the crystal's structure and ground state.", "The gap of a halide in r²SCAN is typically 25 to 35% too narrow, by our tests."], "values": {"spontaneous_polarisation_μC_per_cm2": 8.2, "switching_barrier_upper_bound_meV_per_atom": 7.6, "polar_well_depth_upper_bound_meV_per_atom": 7.6, "ideal_switching_field_upper_bound_MV_per_cm": 15.8, "its_components_along_the_axes_μC_per_cm2": {"c": -8.2}, "quanta_between_branches_μC_per_cm2": {"c": 53.6}, "shifts_along_the_polarisation_Å": {"Ba": 0.21, "Mg": 0.0, "F1": -0.05, "F2": 0.24, "F3": 0.15, "F4": -0.35}, "reference_band_gap_eV": 8.16, "reference_energy_above_the_crystal_meV_per_atom": 7.6, "reference_structure": {"space_group": "Cmcm", "cell": {"a": 4.153, "b": 14.267, "c": 5.751}, "sites": [["Ba", "4c", 0, 0.3561, 0.25], ["Mg", "4c", 0, 0.0914, 0.25], ["F", "4a", 0, 0, 0], ["F", "4c", 0, 0.5844, 0.25], ["F", "8f", 0, 0.1869, 0.0114]]}}, "measured": ["The measured spontaneous polarisation is 7.7 μC/cm², along c (quoted by Núñez Valdez et al., arXiv:1510.09181, 2015). In this crystal's measurements the axes have been renamed where needed, so that a, b and c should be those of about 4.13, 14.52 and 5.82 Å. The papers and the calculated cell may name them otherwise.", "Measured: spontaneous polarisation 7.7 μC/cm²."], "structure": {"cell": {"a": 4.126, "b": 14.478, "c": 5.817}, "sites": [["Ba", "4a", 0, 0.1479, 0], ["Mg", "4a", 0, 0.4141, 0.0365], ["F", "4a", 0, 0.079, 0.5452], ["F", "4a", 0, 0.3039, 0.2337], ["F", "4a", 0, 0.333, 0.7719], ["F", "4a", 0, 0.4754, 0.3462]], "relaxed_in": "r²SCAN", "starting_structure": "a measured one from the Crystallography Open Database"}, "ground_state": {"method": "r²SCAN", "program": "dft", "energy_above_hull_meV_per_atom": 4, "magnetic_order": "none"}, "notes_on_the_results": {"notes": ["The shifts of the crystal's sites run from the reference to the crystal, and are measured from the mean of the F atoms. The largest shift in any direction is 0.50 Å, of F.", "The path has a gap at every point that was calculated."]}, "run_times": {"this_property": ["r²SCAN relaxation (12 atoms, 48 k-points, 8 steps): 46 s on 4 vCPUs (Intel Xeon).", "r²SCAN single point (12 atoms, 216 k-points): 12 s on 4 vCPUs (Intel Xeon).", "r²SCAN single point with band energies, 2 runs (12 atoms, 48 k-points): 9 s (bands at 14 k-points) and 10 s (bands at 82 k-points) on 4 vCPUs (Intel Xeon).", "r²SCAN single point with Berry-phase polarisation, 6 runs (12 atoms, 180 k-points): 17 to 42 s each on 4 vCPUs (Intel Xeon), summing to 3.1 min.", "Together these used 18 vCPU-minutes."]}}